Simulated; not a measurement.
{"formula": "Tl(NH3)2Cl", "space_group": "C2/c", "property": "refractive index and optical absorption", "method": {"name": "r²SCAN+rVV10 by independent particles, moved to HSE06's gap, without excitons, local fields, phonons or spin–orbit coupling", "program": "dft", "known_error": "In our tests on 54 crystals with direct gaps over 1.2 eV, it missed the refractive index measured below the gap by 3% on average, while Abbe numbers were about a quarter too high, and absorption near the edge was often only half the measured."}, "notes": ["Local fields would lower the index and the absorption most for light polarised perpendicular to its chains. If p, d or f levels of Tl form a band edge, spin–orbit coupling mixes them, which can brighten a weak or forbidden transition, though not one that parity forbids, and can shrink the spread between polarisations.", "The onsets rest on HSE06's gap, which is too narrow in such halides, and leave out excitons, which lower a real edge and so take back part of that error. In our tests on five, that gap lay from 1.5 eV under the measured edge of absorption to 0.3 above it.", "In our tests on five halides of Tl or Pb, HSE06's gap with the coupling was 0.4 to 1.0 eV narrower than the measured one.", "Coordinates of k are in the reciprocal axes of the conventional cell.", "The remaining notes are on the crystal's structure and ground state.", "Without spin–orbit coupling, the gap in r²SCAN+rVV10 of a halide of Tl or Pb is typically about 10% too narrow.", "With spin–orbit coupling a gap in r²SCAN+rVV10 is usually too narrow, so it needn't be nearer the real one than the gap without."], "caution": "Some of these results are doubtful; see the notes after them.", "structure": {"cell": {"a": 9.561, "b": 8.851, "c": 5.827, "beta": 84}, "sites": [["Tl", "4e", 0, 0.1604, 0.25], ["N", "8f", 0.1823, 0.3765, 0.1951], ["H", "8f", 0.134, 0.5233, 0.7388], ["H", "8f", 0.212, 0.3799, 0.0229], ["H", "8f", 0.2295, 0.1364, 0.7231], ["Cl", "4e", 0, 0.7111, 0.25]], "relaxed_in": "r²SCAN+rVV10", "starting_structure": "a calculated one from the Alexandria database"}, "values": {"refractive_index_at_long_wavelengths": 1.82, "electronic_permittivity": 3.32, "refractive_index_at_589_nm": 1.87, "refractive_index_at_589_nm_by_polarisation": {"at 15° from a": 1.85, "at 21° from c": 1.88, "along b": 1.89}, "birefringence_at_long_wavelengths": 0.038, "birefringence_at_589_nm": 0.042, "abbe_number": 22, "onset_of_direct_absorption_at_1_per_μm_eV": 4.57, "onset_above_band_gap_eV": 0.19, "onset_of_direct_absorption_at_10_per_μm_eV": 4.75, "direct_absorption_at_589_nm_per_μm": 0, "efficiency_of_an_ideal_solar_cell_0.5_μm_thick_by_direct_absorption_percent": 0.0}, "ground_state": {"method": "r²SCAN+rVV10", "program": "dft", "energy_above_hull_meV_per_atom": 9, "magnetic_order": "none"}, "notes_on_the_results": {"notes": ["Every transition is moved up by 0.62 eV, which makes the least direct gap 4.38 eV, as in HSE06. That is also its band gap.", "The transition across r²SCAN+rVV10's least direct gap, at the zone-boundary point k = (1, 0, 0), is forbidden or nearly so: its Kane energy 2|p|²/m is under 0.01 eV. The first transition at that point whose mean Kane energy is 1 eV or more lies 0.39 eV higher.", "Some polarisation reaches 1 per μm at 4.44 eV, and at 4.71 eV all of them do, a spread of 0.26 eV. The first polarisation lies along b and the last at 23° from a, 90° apart.", "Up to 11 eV, the mean ε₂, smoothed by 0.1 eV, has peaks of 4.6 at 5.9 eV, 2.2 at 8.4 eV and 2.8 at 9.4 eV.", "Spin–orbit coupling, which is left out, narrows the least direct gap by 0.12 eV, and may move the onsets by as much."]}, "run_times": {"this_property": ["HSE06 single point with band energies (20 atoms, 30 k-points, bands at 4 k-points): 9 s on 16 vCPUs (AMD EPYC).", "r²SCAN+rVV10 single point with independent-particle optics (20 atoms, 75 k-points, 92 bands, k·p interpolation between the k-points): 20 s on 16 vCPUs (Intel Xeon).", "r²SCAN+rVV10 single point with independent-particle optics (20 atoms, 75 k-points, 1 k-point for the optics, 34 empty bands): 8 s on 16 vCPUs (Intel Xeon).", "Together these used 9.9 vCPU-minutes."]}}